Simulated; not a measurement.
{"formula": "MoPt2GeSi2", "space_group": "Pmc2_1", "property": "Bader charges", "method": {"name": "r²SCAN, with Bader's analysis of the density", "program": "our DFT code", "known_error": "In our tests on over 100 crystals, our DFT code's and VASP's mean charges of an element differed by 0.01 e in the median, and by about 0.3 e at most, in perchlorates, where our DFT code's match a calculation with all the electrons."}, "notes": ["Sites are numbered by element in the order of the structure's list, and are given only where an element's atoms differ by 0.05 e or more.", "A Bader charge is not an oxidation state: in a salt it's usually smaller, and in an alloy it also counts how the atoms share the space.", "Our own script averages the atoms' charges, and gives any maximum of the density on a bond between two like atoms of a non-metal or metalloid to those atoms.", "Electrons between the atoms, as in an electride, count as an atom's unless the density has a maximum there.", "The values leave out spin–orbit coupling."], "structure": {"cell": {"a": 3.522, "b": 9.297, "c": 5.538}, "sites": [["Mo", "2a", 0, 0.1046, 0], ["Pt", "2a", 0, 0.2076, 0.4959], ["Pt", "2b", 0.5, 0.4626, 0.5014], ["Ge", "2a", 0, 0.3744, 0.8412], ["Si", "2b", 0.5, 0.0627, 0.6723], ["Si", "2b", 0.5, 0.2762, 0.1907]], "relaxed_in": "r²SCAN", "starting_structure": "a calculated one from the Open Quantum Materials Database"}, "values": {"mean_charges_e": {"Mo": 0.42, "Pt": -0.96, "Ge": 0.48, "Si": 0.51}, "charges_of_unlike_sites_e": {"Pt1": -1.17, "Pt2": -0.76, "Si1": 0.41, "Si2": 0.62}, "mean_basin_volumes_Å3": {"Mo": 14.7, "Pt": 19.1, "Ge": 13.4, "Si": 12.2}}, "ground_state": {"method": "r²SCAN", "program": "our DFT code", "energy_above_hull_meV_per_atom": 10, "magnetic_order": "none"}, "run_times": {"this_property": ["Our DFT code, r²SCAN single point with Bader charges (12 atoms, 504 k-points): 27 s on 16 vCPUs (Intel Xeon)."]}}